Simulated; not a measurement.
{"formula": "YPO4", "space_group": "I4_1/amd", "property": "the optical frequencies, with the atoms that move in each", "method": {"name": "lattice dynamics at Γ, starting from the crystal as relaxed in r²SCAN0", "program": "our DFT code", "run_in": "r²SCAN0", "as_run": ["Our DFT code calculated the vibrations at Γ by perturbation theory in r²SCAN0, for the relaxed crystal."], "in_general": "The harmonic frequencies at the zone centre of the primitive cell are calculated in the ground state's own method and magnetic order, for a metal or an insulator. They leave out the longitudinal shift, anharmonicity and the rest of the zone, so they can't show that a crystal is stable. Against 15 or more crystals' measurements, r²SCAN's and HSE06's highest frequency was typically 2 or 3% off, more if soft. Our DFT code gives the force constants, or VASP the forces on displaced atoms, from which our own scripts take them. The scripts impose the crystal's symmetry and the acoustic sum rule, and find the modes."}, "notes": ["Our DFT code calculated the vibrations at Γ by perturbation theory in r²SCAN0, for the relaxed crystal."], "values": {"lowest_optical_vibration_at_Γ_in_cm⁻¹": 122, "highest_vibration_at_Γ_without_the_longitudinal_shift_in_cm⁻¹": 1099}, "structure": {"origin_choice": 2, "cell": {"a": 6.871, "c": 5.997}, "sites": [["Y", "4a", 0, 0.75, 0.125], ["P", "4b", 0, 0.25, 0.375], ["O", "16h", 0, 0.0758, 0.2161]], "relaxed_in": "r²SCAN0", "starting_structure": "a measured one from the Crystallography Open Database"}, "notes_on_the_results": {"notes": ["Optical vibrations at Γ in cm⁻¹, each with the element that has the largest share of its kinetic energy: 122 (100% O), 158 (×2, 52% O), 187 (83% Y), 212 (×2, 57% Y), 228 (×2, 48% Y), 237 (100% O), 300 (×2, 69% O), 307 (49% Y), 316 (60% O), 340 (100% O), 343 (×2, 94% O), 429 (100% O), 497 (100% O), 533 (×2, 72% O), 568 (100% O), 595 (×2, 78% O), 649 (66% O), 673 (71% O), 1020 (100% O), 1028 (×2, 59% O), 1033 (100% O), 1060 (×2, 59% O), 1097 (59% O), 1099 (54% O). In a polar crystal these are the transverse frequencies.", "Each element's frequency in cm⁻¹, if one of its atoms moved in every primitive cell, all in step, with the other atoms held, as a root mean square over sites and directions: Y 211, P 762 and O 616. The root mean square of all the frequencies at Γ, with the three acoustic ones as zero, is 598 cm⁻¹."]}, "run_times": {"this_calculation": ["Our DFT code, r²SCAN0 DFPT Γ-point phonons with their ground state (12 atoms, 4×4×4 k-mesh): 7.3 min on 16 vCPUs (Intel Xeon)."]}}